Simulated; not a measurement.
{"material": "amorphous Nb₂O₅", "defect": "O vacancy", "method": "These results are calculated by density functional theory, in the hybrid HSE06 unless a key names another functional. The film is modelled by 6 periodic cells, with no surface, which were chosen from 8 for a low energy and a wide gap. First the learned potential PET-MAD-S 1.6 quenched them from the melt at about 60 K/ps, with springs to keep hot anions from pairing. r²SCAN then aged each by keeping whichever of over 100 local disturbances lowered it, and r²SCAN+rVV10 relaxed it to zero stress. Plain r²SCAN then relaxed its atoms once more. Each site is a random O atom of a cell. The film only relaxes about the defect, and isn't melted or annealed with it. The search can move the defect by a bond or more, and to another place at each charge. Our plane-wave PAW DFT code relaxed each charge at fixed volume and spin, first in r²SCAN (500 eV) from distorted starts and from the neighbouring charges' structures, and then in HSE06 (450 eV) from the best of those, at Γ. Spin–orbit coupling and zero-point motion are left out. Charged cells have Kumagai and Oba's correction, and vertical levels that of Gake et al., both in our own code, with the film's dielectric constants from perturbation theory in r²SCAN, at Γ in one to three of its cells. A carrier that is trapped away from the defect gets a point charge of its own, even in a neutral cell. Where such a neutral has one pair and no spin, the defect's point charge is shifted by the dipole of the ions' moves. With a distant carrier the correction is rough, and can be off by more than the error stated below.", "known_error": "In our tests, mostly on vacancies, H and main-group guests in oxides and nitrides, a site's thermodynamic level in HSE06 moved by 0.05 eV in VASP at the same structures (root mean square), by 0.2 in a cell four times as large, and by 0.2 with 60% more starts, which moved a mean of six sites by 0.1. Most hardly moved, and a few by 1 eV or more. Those starts moved HSE06's vertical levels by 0.4 eV, and formation energies in both HSE06 and r²SCAN by 0.2, apart from two sites in Si₃N₄. Where we compared them, HSE06's gaps of such cells lay from about 1.5 eV under measured ones (SiO₂ and AlN) to about 1 over (Nb₂O₅), so whether a level near an edge is in a real film's gap isn't settled.", "check_against_measurements": "In HSE06, eleven vertical levels in amorphous oxides were 0.9 eV from measured absorption, photoemission and detrapping energies (root mean square), which misses our bar of 0.6, though an absorption also has the attraction that these leave out. The error in a change was 1.2 eV, against 2.1 for predicting none. HSE06's thermodynamic levels in two silicate glasses failed against redox potentials in melts: under 80% of pairs were in order, and changes were worse than predicting none. A melt compensates each charge and these cells don't, and the errors follow the defect's charge, by about 1 eV for each unit.", "warnings": ["Some of these results are doubtful; see the notes after them."], "definitions": "A level is the Fermi level at which two relaxed charges are equal in energy, whatever barrier lies between them. A vertical level keeps the atoms of its first charge, and has no attraction between electron and hole. Each method's edges are its own highest filled and lowest empty levels of the same cell with nothing added. They can be tail states, and they and the film's own traps can lie on the miscoordinated atoms that a fast quench leaves. U is the level at which a charge gains an electron less that at which it loses one. It is given only at sites where every carrier is on or beside the defect, so its mean needn't be the difference of the mean levels. A carrier counts as spread if under about half of it lies in a sphere of 15 atoms' volume. So small a cell can't hold a shallow, hydrogen-like state. A state with no unpaired electron is spin-restricted. Each method has its own state of each charge, which is the lowest that it found before any correction, except that one with a spread carrier has to be 0.7 eV lower to count, and one with a carrier trapped elsewhere 0.5 eV. Charges that weren't tried can be lower, as the film itself can trap further carriers. A bond is any contact within 0.45 Å of the covalent radii's sum that no third atom bridges at over 80°. But two cations, or two anions, that have two N or O neighbours in common count as bonded only if they share a filled orbital near the gap. Formation energies have the Fermi level at the method's own valence edge, and exchange atoms with O₂ molecules. They leave out what the glass itself gained, where undoing the defect shows a gain. That as first relaxed is of the vacancy where it was made, with no search. An atom's spin or share is that in its Voronoi cell. Where a state lists contacts between the film's cations, two that have an N or O neighbour in common appear only if they share a filled orbital near the gap. A real bond can be missing from that list.", "charges_tried": ["+2", "+1", "0", "−1", "−2"], "site": "3 of 6", "place_angstrom": [3.26, 5.87, 7.88], "bonds_of_the_O_that_was_there_in_r2scan": "Nb at 1.91, Nb at 1.94 Å", "the_host_cells_atoms_by_number_of_bonds_in_r2scan": {"Nb": {"5": 15, "6": 15}, "O": {"1": 1, "2": 58, "3": 16}}, "structure_before_relaxing_made_from_the_r2scan_host": {"lattice_angstrom": [[11.75, 0.633, -0.668], [0.645, 11.845, -0.125], [-0.666, -0.126, 11.288]], "positions_angstrom": {"Nb1": [1.03, 0.92, 2.02], "Nb2": [6.25, 6.37, 5.54], "Nb3": [9.47, 6.59, 7.51], "Nb4": [0.09, 5.66, 10.86], "Nb5": [8.67, 11.7, 2.58], "Nb6": [3.38, 1.25, 7.48], "Nb7": [7.67, 9.99, 5.07], "Nb8": [6.0, 10.78, 8.37], "Nb9": [1.45, 8.86, 9.73], "Nb10": [4.15, 7.57, 7.63], "Nb11": [0.58, 3.43, 3.97], "Nb12": [4.41, 10.89, 3.3], "Nb13": [10.33, 3.9, 0.17], "Nb14": [7.87, 1.0, 9.8], "Nb15": [3.02, 8.23, 1.45], "Nb16": [5.35, 5.57, 0.38], "Nb17": [8.55, 8.78, 1.17], "Nb18": [7.04, 7.08, 9.2], "Nb19": [11.42, 10.81, 0.43], "Nb20": [7.35, 1.25, 6.17], "Nb21": [3.65, 2.7, 1.83], "Nb22": [4.13, 3.24, 5.2], "Nb23": [2.99, 4.23, 8.83], "Nb24": [11.64, 7.61, 2.38], "Nb25": [9.48, 4.25, 5.51], "Nb26": [8.15, 5.89, 2.36], "Nb27": [5.71, 0.15, 0.56], "Nb28": [2.42, 10.56, 6.39], "Nb29": [11.21, 9.23, 5.81], "Nb30": [0.96, 0.78, 9.57], "O31": [3.59, 1.39, 5.61], "O32": [8.13, 5.75, 6.13], "O33": [9.82, 11.8, 10.52], "O34": [11.18, 2.21, 0.68], "O35": [1.4, 8.02, 2.43], "O36": [2.39, 2.18, 9.06], "O37": [2.99, 0.69, 2.69], "O38": [10.12, 4.75, 7.2], "O39": [0.55, 10.19, 6.32], "O40": [8.37, 9.8, 3.23], "O41": [4.38, 6.92, 1.26], "O42": [5.96, 10.76, 4.26], "O43": [0.61, 1.54, 3.81], "O44": [8.98, 5.08, 0.81], "O45": [5.41, 10.92, 1.61], "O46": [3.13, 9.54, 0.25], "O47": [1.53, 0.48, 7.44], "O48": [7.92, 1.45, 7.94], "O49": [4.5, 1.59, 0.55], "O50": [10.93, 4.51, 10.37], "O51": [11.27, 4.06, 4.86], "O52": [7.1, 8.36, 5.47], "O53": [9.52, 9.92, 5.86], "O54": [7.16, 11.25, 6.5], "O55": [5.01, 0.95, 8.31], "O56": [6.58, 4.9, 1.52], "O57": [6.75, 6.25, 3.79], "O58": [10.7, 7.01, 9.0], "O59": [3.63, 3.28, 7.21], "O60": [3.09, 8.11, 9.21], "O61": [2.89, 8.8, 6.75], "O62": [5.62, 6.55, 10.44], "O63": [-0.64, 1.27, 9.3], "O64": [8.01, 10.63, 0.9], "O65": [1.81, 2.95, 2.11], "O66": [8.24, 7.96, 7.9], "O67": [11.47, 8.71, 4.04], "O68": [10.56, 7.38, 6.26], "O69": [1.22, 10.91, 1.94], "O70": [9.6, 7.29, 2.31], "O71": [5.97, 2.27, 5.8], "O72": [6.38, 1.14, 10.79], "O73": [8.73, 2.6, 5.62], "O74": [1.8, 1.0, 0.18], "O75": [5.57, 8.88, 8.31], "O76": [5.22, 10.97, 10.11], "O77": [4.25, 11.04, 7.22], "O78": [11.06, 4.28, 2.01], "O79": [1.36, 7.1, 11.11], "O80": [8.55, 2.7, 10.36], "O81": [10.53, 9.32, 1.21], "O82": [6.77, 1.03, 2.1], "O83": [4.68, 2.9, 3.36], "O84": [1.67, 10.66, 9.24], "O85": [4.66, 7.4, 5.75], "O86": [0.39, 8.4, 8.26], "O87": [2.94, 10.87, 4.67], "O88": [5.23, 4.76, 5.5], "O89": [3.89, 9.15, 2.89], "O90": [11.77, 6.78, 0.6], "O91": [7.25, 7.58, 1.66], "O92": [7.82, 8.21, 10.68], "O93": [10.33, 11.96, 1.94], "O94": [0.59, 5.56, 3.88], "O95": [4.34, 4.32, 10.01], "O96": [5.9, 6.48, 7.7], "O97": [8.22, 5.74, 9.12], "O98": [8.58, 12.06, 4.48], "O99": [3.9, 4.32, 1.0], "O100": [2.45, 3.8, 4.68], "O101": [8.96, 4.92, 3.73], "O102": [1.45, 4.71, 9.76], "O103": [7.69, 11.03, 9.02], "O104": [-0.15, 9.23, 11.01]}}, "gap_in_hse06_ev": 4.45, "gap_in_r2scan_ev": 3.34, "levels": [{"charges": "+2/+1", "above_valence_edge_in_hse06_ev": 4.1, "below_conduction_edge_in_hse06_ev": 0.35, "above_valence_edge_in_r2scan_ev": 3.13}, {"charges": "+1/0", "above_valence_edge_in_hse06_ev": 3.8, "below_conduction_edge_in_hse06_ev": 0.65, "notes_on_hse06": ["Here a carrier lies mainly on the film's atoms beyond the defect's first neighbours at charge 0, in a trap that the film has anyway or that the defect made, or the defect has moved."]}, {"charges": "0/−1", "above_valence_edge_in_hse06_ev": null, "below_conduction_edge_in_hse06_ev": null, "notes_on_hse06": ["Here there is no value, as our model of point charges can't reliably place the carriers of charge −1."]}, {"charges": "−1/−2", "above_valence_edge_in_hse06_ev": null, "below_conduction_edge_in_hse06_ev": null, "notes_on_hse06": ["Here there is no value, as our model of point charges can't reliably place the carriers of charge −1 and −2."]}, {"charges": "+2/0", "above_valence_edge_in_hse06_ev": 3.95, "below_conduction_edge_in_hse06_ev": 0.5, "notes_on_hse06": ["Here a carrier lies mainly on the film's atoms beyond the defect's first neighbours at charge 0, in a trap that the film has anyway or that the defect made, or the defect has moved."]}], "vertical_levels": [{"from_charge": "+1", "to_charge": "+2", "above_valence_edge_in_hse06_ev": 3.16, "below_conduction_edge_in_hse06_ev": 1.29}], "neutral_formation_energy_as_first_relaxed_in_hse06_ev": 5.09, "states_in_hse06": [{"charge": "+2", "unpaired_electrons": 0, "lowest_of_the_charges_tried_at_fermi_levels": "unknown, as one charge has no reliable energy", "formation_energy_in_hse06_ev": -3.91, "formation_energy_in_r2scan_ev": -2.17, "correction_included_in_hse06_ev": 0.01, "O_atoms_that_moved_over_1.2_angstrom_and_may_have_moved_the_defect": 2, "unpaired_electrons_tried_in_either_method": [0], "starts": {"HSE06": 1, "r²SCAN": 10}, "largest_force_ev_per_angstrom": 0.022, "relaxed_positions_of_atoms_that_moved_over_0.15_angstrom": {"Nb2": [6.47, 6.39, 5.51], "Nb9": [1.2, 8.92, 9.84], "Nb10": [4.05, 7.6, 8.06], "Nb16": [5.34, 5.66, 0.24], "Nb18": [7.0, 7.26, 9.1], "Nb19": [11.32, 10.92, 0.5], "Nb21": [3.73, 2.82, 1.9], "Nb22": [4.15, 3.42, 5.27], "Nb25": [9.53, 4.17, 5.4], "Nb28": [2.56, 10.43, 6.39], "O39": [0.78, 9.85, 6.33], "O41": [4.39, 7.01, 1.08], "O46": [2.96, 9.59, 0.35], "O47": [1.57, 0.33, 7.39], "O52": [6.8, 8.39, 5.39], "O56": [6.63, 5.08, 1.32], "O60": [3.01, 8.27, 9.41], "O61": [3.33, 8.59, 6.7], "O62": [5.4, 6.63, 10.09], "O66": [8.2, 7.92, 7.73], "O71": [6.01, 2.45, 5.84], "O75": [5.64, 8.96, 8.52], "O76": [5.21, 11.12, 10.11], "O84": [1.52, 10.65, 9.26], "O85": [5.77, 6.75, 7.45], "O88": [5.05, 5.1, 5.43], "O96": [3.19, 5.89, 8.04], "O97": [8.07, 5.81, 9.03], "O99": [4.0, 4.41, 1.08], "O104": [-0.29, 9.29, 11.03]}}, {"charge": "+1", "unpaired_electrons": 1, "carriers": "on or beside the defect", "lowest_of_the_charges_tried_at_fermi_levels": "unknown, as one charge has no reliable energy", "formation_energy_in_hse06_ev": 0.19, "formation_energy_in_r2scan_ev": 0.96, "correction_included_in_hse06_ev": -0.03, "O_atoms_that_moved_over_1.2_angstrom_and_may_have_moved_the_defect": 2, "atoms_with_most_spin": [{"atom": "Nb10", "spin": 0.59, "from_where_the_vacancy_was_made_angstrom": 1.9, "bonds": "O at 1.85, O at 1.95, O at 2.01, O at 2.02, O at 2.17, O at 2.49 Å"}], "other_minima": [{"uncorrected_energy_over_this_in_hse06_ev": -0.25, "unpaired_electrons": 1, "carriers": "some trapped elsewhere in the film"}], "unpaired_electrons_tried_in_either_method": [1], "starts": {"HSE06": 3, "r²SCAN": 15}, "largest_force_ev_per_angstrom": 0.029, "relaxed_positions_of_atoms_that_moved_over_0.15_angstrom": {"Nb1": [1.14, 0.89, 1.9], "Nb2": [6.47, 6.38, 5.51], "Nb9": [1.22, 8.9, 9.83], "Nb10": [4.12, 7.6, 8.14], "Nb16": [5.35, 5.66, 0.2], "Nb18": [7.03, 7.29, 9.08], "Nb21": [3.75, 2.83, 1.9], "Nb22": [4.13, 3.41, 5.28], "Nb25": [9.53, 4.17, 5.39], "Nb28": [2.6, 10.35, 6.4], "O39": [0.72, 9.92, 6.34], "O41": [4.39, 7.01, 1.03], "O46": [2.94, 9.59, 0.37], "O47": [1.58, 0.29, 7.44], "O52": [6.81, 8.38, 5.37], "O56": [6.65, 5.09, 1.29], "O60": [3.01, 8.29, 9.45], "O61": [3.28, 8.64, 6.73], "O62": [5.4, 6.66, 10.06], "O66": [8.23, 7.94, 7.71], "O71": [6.0, 2.44, 5.82], "O75": [5.75, 9.01, 8.44], "O76": [5.23, 11.13, 10.11], "O84": [1.48, 10.64, 9.29], "O85": [5.8, 6.72, 7.44], "O87": [3.05, 10.75, 4.71], "O88": [5.06, 5.09, 5.43], "O96": [3.14, 5.84, 8.09], "O97": [8.08, 5.83, 9.02], "O99": [4.01, 4.43, 1.11], "O102": [1.43, 4.63, 9.92], "O104": [-0.3, 9.27, 11.04]}}, {"charge": "0", "unpaired_electrons": 2, "carriers": "some trapped elsewhere in the film", "lowest_of_the_charges_tried_at_fermi_levels": "unknown, as one charge has no reliable energy", "formation_energy_in_hse06_ev": 3.99, "correction_included_in_hse06_ev": 0.09, "O_atoms_that_moved_over_1.2_angstrom_and_may_have_moved_the_defect": 2, "atoms_with_most_spin": [{"atom": "Nb7", "spin": 0.68, "from_where_the_vacancy_was_made_angstrom": 6.7, "bonds": "O at 1.93, O at 1.96, O at 2.04, O at 2.06, O at 2.09, O at 2.26 Å"}, {"atom": "Nb17", "spin": 0.66, "from_where_the_vacancy_was_made_angstrom": 7.1, "bonds": "O at 1.82, O at 2.00, O at 2.03, O at 2.10, O at 2.18, O at 2.20 Å"}], "other_minima": [{"uncorrected_energy_over_this_in_hse06_ev": 0.7, "unpaired_electrons": 0, "carriers": "on or beside the defect"}, {"uncorrected_energy_over_this_in_hse06_ev": 1.19, "unpaired_electrons": 2}], "unpaired_electrons_tried_in_either_method": [0, 2], "starts": {"HSE06": 3, "r²SCAN": 26}, "largest_force_ev_per_angstrom": 0.013, "relaxed_positions_of_atoms_that_moved_over_0.15_angstrom": {"Nb2": [6.5, 6.48, 5.45], "Nb3": [9.37, 6.48, 7.65], "Nb9": [1.26, 8.91, 9.85], "Nb10": [4.07, 7.53, 8.03], "Nb16": [5.34, 5.65, 0.15], "Nb17": [8.51, 8.86, 1.29], "Nb18": [7.01, 7.43, 9.16], "Nb19": [11.33, 10.92, 0.51], "Nb21": [3.76, 2.82, 1.88], "Nb22": [4.18, 3.49, 5.25], "Nb28": [2.56, 10.4, 6.39], "Nb29": [11.12, 9.07, 5.88], "O36": [2.28, 2.17, 8.91], "O39": [0.81, 9.83, 6.36], "O41": [4.41, 6.99, 1.04], "O46": [2.99, 9.58, 0.37], "O47": [1.57, 0.33, 7.36], "O52": [6.86, 8.31, 5.25], "O56": [6.67, 5.1, 1.16], "O57": [6.81, 6.04, 3.7], "O60": [3.04, 8.24, 9.41], "O61": [3.34, 8.58, 6.7], "O62": [5.33, 6.65, 9.97], "O66": [8.19, 7.99, 7.73], "O71": [6.0, 2.51, 5.84], "O75": [5.66, 8.97, 8.5], "O76": [5.22, 11.12, 10.13], "O85": [5.73, 6.77, 7.32], "O86": [0.32, 8.34, 8.39], "O88": [4.97, 5.15, 5.37], "O96": [3.14, 5.87, 8.0], "O97": [8.06, 5.88, 9.01], "O99": [4.02, 4.41, 1.04]}}, {"charge": "−1", "unpaired_electrons": 3, "carriers": "some trapped elsewhere in the film", "lowest_of_the_charges_tried_at_fermi_levels": "unknown, as one charge has no reliable energy", "O_atoms_that_moved_over_1.2_angstrom_and_may_have_moved_the_defect": 2, "atoms_with_most_spin": [{"atom": "Nb7", "spin": 0.69, "from_where_the_vacancy_was_made_angstrom": 6.6, "bonds": "O at 1.86, O at 2.00, O at 2.04, O at 2.09, O at 2.11, O at 2.28 Å"}, {"atom": "Nb17", "spin": 0.66, "from_where_the_vacancy_was_made_angstrom": 7.1, "bonds": "O at 1.82, O at 2.00, O at 2.04, O at 2.10, O at 2.15, O at 2.22 Å"}, {"atom": "Nb22", "spin": 0.6, "from_where_the_vacancy_was_made_angstrom": 3.7, "bonds": "O at 1.90, O at 1.94, O at 2.00, O at 2.08, O at 2.09, O at 2.14 Å"}], "other_minima": [{"uncorrected_energy_over_this_in_hse06_ev": 0.04, "unpaired_electrons": 1}, {"uncorrected_energy_over_this_in_hse06_ev": 0.09, "unpaired_electrons": 1}, {"uncorrected_energy_over_this_in_hse06_ev": 0.17, "unpaired_electrons": 3}], "unpaired_electrons_tried_in_either_method": [1, 3], "starts": {"HSE06": 4, "r²SCAN": 33}, "largest_force_ev_per_angstrom": 0.036, "relaxed_positions_of_atoms_that_moved_over_0.15_angstrom": {"Nb2": [6.49, 6.43, 5.47], "Nb3": [9.38, 6.45, 7.64], "Nb9": [1.25, 8.92, 9.85], "Nb10": [4.07, 7.56, 8.05], "Nb11": [0.71, 3.34, 3.95], "Nb16": [5.33, 5.66, 0.15], "Nb18": [7.02, 7.43, 9.13], "Nb19": [11.32, 10.92, 0.52], "Nb21": [3.72, 2.84, 1.84], "Nb22": [4.22, 3.45, 5.25], "Nb25": [9.54, 4.17, 5.36], "Nb28": [2.57, 10.42, 6.4], "Nb29": [11.12, 9.08, 5.87], "O35": [1.46, 7.9, 2.51], "O39": [0.81, 9.82, 6.36], "O41": [4.41, 7.01, 1.05], "O46": [2.99, 9.59, 0.38], "O47": [1.56, 0.35, 7.36], "O52": [6.8, 8.36, 5.27], "O56": [6.63, 5.07, 1.2], "O57": [6.83, 6.15, 3.7], "O60": [3.04, 8.25, 9.42], "O61": [3.34, 8.59, 6.72], "O62": [5.36, 6.66, 9.99], "O66": [8.19, 7.97, 7.69], "O71": [6.03, 2.48, 5.86], "O75": [5.68, 8.99, 8.5], "O76": [5.22, 11.14, 10.12], "O85": [5.74, 6.79, 7.34], "O86": [0.31, 8.36, 8.39], "O88": [5.05, 5.15, 5.38], "O96": [3.16, 5.89, 8.01], "O97": [8.07, 5.87, 8.99], "O104": [-0.23, 9.36, 11.03]}}, {"charge": "−2", "unpaired_electrons": 2, "carriers": "some trapped elsewhere in the film", "lowest_of_the_charges_tried_at_fermi_levels": "unknown, as one charge has no reliable energy", "formation_energy_in_r2scan_ev": 10.9, "O_atoms_that_moved_over_1.2_angstrom_and_may_have_moved_the_defect": 2, "atoms_with_most_spin": [{"atom": "Nb7", "spin": 0.68, "from_where_the_vacancy_was_made_angstrom": 6.6, "bonds": "O at 1.86, O at 2.01, O at 2.04, O at 2.08, O at 2.09, O at 2.29 Å"}, {"atom": "Nb17", "spin": 0.66, "from_where_the_vacancy_was_made_angstrom": 7.1, "bonds": "O at 1.83, O at 2.00, O at 2.01, O at 2.10, O at 2.17, O at 2.20 Å"}, {"atom": "Nb22", "spin": 0.6, "from_where_the_vacancy_was_made_angstrom": 3.7, "bonds": "O at 1.90, O at 1.94, O at 2.00, O at 2.08, O at 2.08, O at 2.14 Å"}, {"atom": "Nb3", "spin": -0.6, "from_where_the_vacancy_was_made_angstrom": 5.6, "bonds": "O at 1.94, O at 1.94, O at 1.97, O at 2.02, O at 2.06, O at 2.23 Å"}], "other_minima": [{"uncorrected_energy_over_this_in_hse06_ev": 0.02, "unpaired_electrons": 4}, {"uncorrected_energy_over_this_in_hse06_ev": 0.08, "unpaired_electrons": 4}, {"uncorrected_energy_over_this_in_hse06_ev": 0.35, "unpaired_electrons": 0}, {"uncorrected_energy_over_this_in_hse06_ev": 0.39, "unpaired_electrons": 0}], "unpaired_electrons_tried_in_either_method": [0, 2, 4], "starts": {"HSE06": 6, "r²SCAN": 31}, "largest_force_ev_per_angstrom": 0.038, "relaxed_positions_of_atoms_that_moved_over_0.15_angstrom": {"Nb2": [6.5, 6.4, 5.48], "Nb3": [9.4, 6.43, 7.62], "Nb9": [1.24, 8.93, 9.86], "Nb10": [4.09, 7.58, 8.06], "Nb16": [5.33, 5.67, 0.15], "Nb18": [7.05, 7.38, 9.14], "Nb19": [11.32, 10.94, 0.54], "Nb21": [3.73, 2.84, 1.83], "Nb22": [4.22, 3.43, 5.24], "Nb25": [9.55, 4.15, 5.37], "Nb28": [2.57, 10.42, 6.39], "Nb29": [11.1, 9.05, 5.86], "O32": [8.06, 5.6, 6.04], "O35": [1.47, 7.91, 2.51], "O39": [0.84, 9.81, 6.35], "O41": [4.41, 7.0, 1.07], "O46": [3.0, 9.62, 0.39], "O47": [1.57, 0.35, 7.36], "O51": [11.31, 3.9, 4.8], "O52": [6.82, 8.34, 5.28], "O56": [6.63, 5.07, 1.2], "O57": [6.83, 6.13, 3.71], "O60": [3.04, 8.28, 9.41], "O61": [3.37, 8.6, 6.71], "O62": [5.33, 6.68, 10.0], "O66": [8.21, 7.95, 7.72], "O71": [6.03, 2.48, 5.85], "O75": [5.66, 9.0, 8.49], "O76": [5.22, 11.14, 10.12], "O85": [5.75, 6.79, 7.35], "O86": [0.3, 8.39, 8.41], "O88": [5.05, 5.13, 5.39], "O96": [3.17, 5.9, 8.02], "O97": [8.04, 5.85, 9.06], "O104": [-0.23, 9.38, 11.04]}}], "notes_on_the_results": {"warnings": ["A later check found that this learned potential's quench tends to leave Nb₂O₅ too open. We haven't tested how that affects the defects."]}}